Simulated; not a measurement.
{"formula": "ScNi4Sb", "space_group": "F-43m", "property": "band gap", "method": {"name": "HSE06, without phonons or spin–orbit coupling", "program": "dft", "known_error": "We have no test on such magnets, and in our tests on 44 magnetic insulators of 3d metals HSE06 missed the measured gap by 0.7 eV on average."}, "notes": ["Whether the gap is direct is judged in the zone of the magnetic cell, which is twice as large as the crystal's primitive cell and folds its bands.", "HSE06 can open a false gap in a magnetic chalcogenide, pnictide or intermetallic compound of V, Cr, Fe, Co or Ni that is really a metal, or make a real gap far too wide: in one of our tests three times the measured one.", "HSE06 with spin–orbit coupling isn't set up here for magnets.", "Spin–orbit coupling, which is left out, may change this gap."], "caution": "The crystal's structure or ground state is in some doubt; see the notes after the results.", "structure": {"cell": {"a": 6.848}, "sites": [["Sc", "4a", 0, 0, 0], ["Ni", "16e", 0.6254, 0.6254, 0.6254], ["Sb", "4c", 0.25, 0.25, 0.25]], "relaxed_in": "r²SCAN", "starting_structure": "a calculated one from the Alexandria database"}, "values": {"band_gap_eV": 0.4, "gap_type": "indirect", "least_direct_gap_eV": 0.66, "band_gap_with_spin_orbit_eV": null, "sizes_of_the_largest_moments_within_atomic_spheres_μB": {"Ni": 0.71}}, "ground_state": {"method": "r²SCAN", "program": "dft", "energy_above_hull_meV_per_atom": 152, "band_gap_eV": 0.0, "band_gap_with_spin_orbit_eV": 0.0, "magnetic_order": "antiferromagnetic", "kind_of_order_is_decided_in_this_method": false}, "notes_on_the_results": {"notes": ["The remaining notes are on the crystal's structure and ground state.", "The magnetic order is undecided, since the lowest states are too close to rank with confidence. DFT often gives a metal weak moments that the real one lacks, so this one's may not be real.", "In its magnetic order, a distortion strains the crystal by up to 0.3%, which is averaged out in the structure that is given."]}, "run_times": {"this_property": ["HSE06 single point with band energies, 2 runs (12 atoms, 108 k-points, spin-polarised): 2.4 min (bands at 7 k-points) and 3.0 min (bands at 3 k-points) on 16 vCPUs (AMD EPYC)."]}}